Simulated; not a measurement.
{"formula": "Tb3WO6(BO3)", "space_group": "P6_3", "property": "point defect", "of": {"defect": "W vacancy"}, "method": {"name": "HSE06 supercell at one k-point, with the atoms held where r²SCAN left them after a search in PBEsol, and corrected for its size", "program": "VASP 6.6.1, with our DFT code for the band gap and the permittivities, and pydefect 0.10.1 for the correction"}, "notes": ["Charges from +4 to −6 were calculated, in a supercell of 84 atoms whose images lie 10.0 Å apart. There, at one mean-value k-point, away from Γ, VASP relaxed 87 defect structures with PBEsol, and then, with r²SCAN, the best at each charge that the defect held. A relaxation stops, often at its first step in the second functional, once it is predicted to gain under 4 meV more in the first or 8 meV in the second, and that gain is counted. One that runs out of steps may have up to 50 meV left. The size correction (after Kumagai and Oba) uses a static permittivity of 14.2 to 15.8 by axis.", "Only the nearest neighbours are listed, so longer bonds may be left out.", "The remaining notes are on the crystal's structure and ground state.", "Tb is calculated as trivalent, with its 4f electrons held in the core, so their moment and levels are left out. Its PAW file is pslibrary's, regenerated with an added f projector that was set by agreement with VASP.", "Tb's filled 4f level can really lie above the anions' bands, and narrow the gap greatly.", "The gap in r²SCAN is usually too narrow, unless a real 4f level lies inside it.", "The ground state's values with spin–orbit coupling are our DFT code's without it, plus the changes that VASP finds in r²SCAN, since our DFT code can't add it with our PAW files that hold 4f electrons in the core."], "caution": "Some of these results are doubtful; see the notes after them.", "structure": {"cell": {"a": 8.478, "c": 5.363}, "sites": [["Tb", "6c", 0.0833, 0.358, 0], ["W", "2b", "1/3", "2/3", 0.458], ["B", "2a", 0, 0, 0.3368], ["O", "6c", 0.0523, 0.181, 0.3462], ["O", "6c", 0.1337, 0.619, 0.2245], ["O", "6c", 0.1977, 0.7315, 0.6653]], "relaxed_in": "r²SCAN", "starting_structure": "a calculated one from the Materials Project"}, "values": {"host_band_gap_eV": 4.86, "stable_charges": [4, 3, 0, -2, -4, -6], "further_charges_may_be_stable": true, "transition_levels": [{"charges": "+4/+3", "above_valence_band_eV": 0.15, "below_conduction_band_eV": 4.71}, {"charges": "+3/0", "above_valence_band_eV": 1.85, "below_conduction_band_eV": 3.01}, {"charges": "0/-2", "above_valence_band_eV": 1.9, "below_conduction_band_eV": 2.96}, {"charges": "-2/-4", "above_valence_band_eV": 3.25, "below_conduction_band_eV": 1.61}, {"charges": "-4/-6", "above_valence_band_eV": 3.28, "below_conduction_band_eV": 1.58}]}, "ground_state": {"method": "r²SCAN", "program": "our DFT code", "energy_above_hull_meV_per_atom": 3, "magnetic_order_without_4f_moments": "none"}, "notes_on_the_results": {"notes": ["VASP then ran HSE06 on twelve of the defect's structures and on the perfect cell, with the atoms held. Those are the states that were stable in r²SCAN or might become so, and the hybrid hasn't tested any other charge. The valence-band top is the perfect cell's highest level, moved by r²SCAN's step from its k-point to the true top, and the gap of 4.9 eV is HSE06's by our DFT code. These values leave out spin–orbit coupling, which narrows the ground state's gap by 0.06 eV. The 4f electrons of Tb are held in the core, so any band edge, level or trapping that they would bring is left out.", "A hybrid can put a charge's structures and spins in another order than r²SCAN does, and tends to favour bonds between anions. So any other one that r²SCAN had relaxed was to be repeated too, if by r²SCAN's differences of energy it would come within 0.2 eV of being stable in HSE06, or within 0.8 eV where it has more such bonds than r²SCAN's choice. That added four runs, at a charge of +2, +1 and 0. For the charge of +1, a state with one more such bond lies 0.11 eV below the first one that HSE06 ran, and takes its place. r²SCAN had put it 0.35 eV above its own choice. For the charge of 0, a state with no unpaired electron lies 0.08 eV below the first one that HSE06 ran, and takes its place. r²SCAN had put it about as low as its own choice.", "As the Fermi level rises through the gap, the defect's charge goes from +4 to +3, then 0, then −2, then −4, then −6. (+4/+3) lies 0.15 eV above the valence-band top and 4.71 eV below the conduction-band bottom. (+3/0) lies 1.85 eV above the valence-band top and 3.01 eV below the conduction-band bottom. It takes more than one electron at once (negative U), and there the charge +2 lies 0.35 eV higher and +1 lies 0.13 eV higher. (0/−2) lies 1.90 eV above the valence-band top and 2.96 eV below the conduction-band bottom. It takes more than one electron at once (negative U), and there the charge −1 lies 0.10 eV higher. (−2/−4) lies 3.25 eV above the valence-band top and 1.61 eV below the conduction-band bottom. It takes more than one electron at once (negative U), and there the charge −3 lies 0.47 eV higher. (−4/−6) lies 3.28 eV above the valence-band top and 1.58 eV below the conduction-band bottom. It takes more than one electron at once (negative U), and there the charge −5 lies 0.32 eV higher.", "Counting from the valence-band top, the study from r²SCAN's energies, in the same gap, has (+4/+3) at 0.54 eV; (+3/0) at 1.70 eV; (0/−1) at 1.86 eV; (−1/−2) at 2.08 eV; (−2/−4) at 3.17 eV; (−4/−6) at 3.37 eV. That study's figures are by VASP.", "At a charge of −6, its 6 nearest O (at first 1.87 to 1.98 Å away) move by 0.3 to 0.6 Å outwards. At a charge of −4, its 6 nearest O (at first 1.87 to 1.98 Å away) move by up to 0.5 Å outwards and 0.2 Å inwards, and two O have formed a bond of 1.48 Å. At a charge of −2, one O atom nearby moves 2.5 Å, into the empty site, and then has 1 O at 1.45 Å, while one other O atom moves 1.6 Å, and 3 atoms have between them formed 2 O–O bonds of 1.44 Å. At a charge of 0, one O atom nearby moves 1.2 Å, and then has 1 O at 1.36 Å, while 2 other O atoms move 0.8 to 1.1 Å, and 4 atoms have between them formed 2 O–O bonds of 1.36 Å. At a charge of +3, with one unpaired electron and 78% of the atoms' spin on four O, one O atom nearby moves 1.4 Å, and then has 2 O at 1.42 Å, while 2 other O atoms move 0.7 to 1.2 Å, and 6 atoms have between them formed 4 O–O bonds of 1.37 to 1.42 Å. At a charge of +4, one O atom nearby moves 1.4 Å, and then has 2 O at 1.37 Å, while 2 other O atoms move 0.8 to 1.2 Å, and 6 atoms have between them formed 4 O–O bonds of 1.34 to 1.37 Å.", "At a charge of +1, HSE06 leaves a force of 1.6 eV/Å, net of any in the perfect cell, on an atom of a localised state that misses being stable by 0.13 eV, so that state might gain up to some tenths of an eV by relaxing.", "At a charge of −4 or above, the vacancy's holes can bond the anions around it in many ways. So further starting structures brought those anions together, or moved one towards the empty site. The most promising new structures, if any, were also relaxed in r²SCAN, and count where it finds them clearly lower. A still lower one isn't ruled out. A real Tb ion may take a hole itself, and turn tetravalent, so a state or level that has holes on other atoms may not be real. That near the valence-band top, and at so high a charge, (+4/+3) may not lie in the gap at all, given the error of the correction for the cell's size. At a charge of −6 the correction for the cell's size is 5.1 eV. It takes the charge as a point, and hasn't been tested here at so high a charge, so what rests on that state is less sure than usual.", "The study in r²SCAN has these doubts, which the hybrid hasn't tested. With the Fermi level at the conduction-band bottom, Tb on W's site and a distant vacancy of Tb together cost 1.8 eV less, so there this vacancy may turn into such a pair.", "In the study in r²SCAN, the last hole at a charge of +4 is bound hardly more deeply, if at all, than one that traps itself in the perfect crystal, which gains 0.75 eV with its self-interaction avoided. So it may belong or pass to the host, and that charge may not be stable. In such a compound of W, HSE06's gap may be too wide as well as too narrow, and the levels' depths err with it."], "on_the_method": {"known_error": "This sort of defect wasn't checked systematically, but donors' levels deeper than 0.1 eV were 0.3 eV from measured ones on average, and anion vacancies' 0.5 eV."}}, "run_times": {"this_property": ["Our DFT code, r²SCAN single point (28 atoms, 45 k-points): 21 s on 4 vCPUs (AMD EPYC).", "Our DFT code, HSE06 single point with band energies (28 atoms, 36 k-points, bands at 2 k-points): 3.3 min on 16 vCPUs (Intel Xeon).", "Our DFT code, r²SCAN single point with band energies (28 atoms, 96 k-points, bands at 4 k-points): 22 s on 4 vCPUs (Intel Xeon).", "Our DFT code, r²SCAN DFPT Γ-point phonons, permittivity and Born charges with their ground state (28 atoms, 45 k-points): 39 min on 4 vCPUs (AMD EPYC 9R45).", "pydefect, finite-size charge corrections, 119 runs: 2 to 8 s each on 4 vCPUs, summing to 5.1 min.", "Its runs, timed or not, include those on the perfect crystal, and the semilocal search for the defect's structures."]}}